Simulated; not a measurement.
{"formula": "NdNi2Ge2", "space_group": "I4/mmm", "property": "plasma frequency and Fermi velocity", "method": {"name": "r²SCAN", "program": "Our DFT code and BoltzTraP2 26.3.1", "known_error": "In our tests on 28 metals, its plasma frequencies missed the measured ones by 13% in the median and were mostly too high, most of all in the magnets Fe and FeSn, at 1.7 and 2.6 times the measured."}, "notes": ["BoltzTraP2 interpolated the bands from 264 irreducible k-points. The sums over the Fermi surface are at 300 K, without spin–orbit coupling. The plasma frequency is Drude's, unscreened. All electrons are taken to have one mean free path λ, which isn't calculated. Correlations that make electrons heavier are left out.", "The remaining notes are on the crystal's structure and ground state.", "Nd is calculated as trivalent, with its 4f electrons held in the core, so their moment and levels are left out. Its PAW file is pslibrary's, regenerated with an added f projector that was set by agreement with VASP."], "structure": {"cell": {"a": 4.118, "c": 9.827}, "sites": [["Nd", "2a", 0, 0, 0], ["Ni", "4d", 0, 0.5, 0.25], ["Ge", "4e", 0, 0, 0.3669]], "relaxed_in": "r²SCAN", "starting_structure": "a calculated one from the Materials Project"}, "values": {"plasma_frequency_eV": 4.74, "rms_fermi_velocity_1e5_m_per_s": 4.8, "resistivity_times_mean_free_path_1e-16_ohm_m2": 11.6, "lowest_plasma_frequency_eV": 4.33, "highest_plasma_frequency_eV": 5.48, "resistivity_times_mean_free_path_along_best_axis_1e-16_ohm_m2": 9.85, "resistivity_times_mean_free_path_along_worst_axis_1e-16_ohm_m2": 12.7}, "ground_state": {"method": "r²SCAN", "program": "our DFT code", "energy_above_hull_meV_per_atom": 0, "magnetic_order_without_4f_moments": "none"}, "notes_on_the_results": {"notes": ["The plasma frequency is 4.33 eV in the ab plane and 5.48 along c, with a root mean square of 4.74. On their own k-mesh, these sums have 0.62 states per eV and atom at the Fermi level.", "The resistivity times λ is 12.7 × 10⁻¹⁶ Ω m² in the ab plane and 9.85 along c, with a harmonic mean of 11.6."]}, "run_times": {"this_property": ["Our DFT code, r²SCAN single point with band energies, 3 runs (5 atoms, 512 k-points): from 7 s (bands at 89 k-points) to 14 s (bands at 320 k-points) on 4 vCPUs (AMD EPYC), summing to 34 s.", "BoltzTraP2, band interpolation and Boltzmann transport, 2 runs (5 atoms, 4 bands): 10 s (89 irreducible k-points) and 10 s (264 irreducible k-points) on 4 vCPUs (AMD EPYC).", "Together these used 3.6 vCPU-minutes."]}}